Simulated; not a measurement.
{"formula": "NbNiGe2", "space_group": "P4/nmm", "property": "plasma frequency and Fermi velocity", "method": {"name": "r²SCAN", "program": "The DFT code and BoltzTraP2 26.3.1", "known_error": "In our tests on 28 metals, its plasma frequencies missed the measured ones by 13% in the median and were mostly too high, most of all in the magnets Fe and FeSn, at 1.7 and 2.6 times the measured."}, "notes": ["BoltzTraP2 interpolated the bands from 570 irreducible k-points. The sums over the Fermi surface are at 300 K, without spin–orbit coupling. The plasma frequency is Drude's, unscreened. All electrons are taken to have one mean free path λ, which isn't calculated. Correlations that make electrons heavier are left out.", "These are the figures of the magnetic order that is given, and can change much with that order.", "The remaining notes are on the crystal's structure and ground state.", "r²SCAN can give a metal moments that are too large, or that the real one lacks, and can choose the wrong order."], "caution": "The crystal's structure or ground state is in some doubt; see the notes after the results.", "values": {"plasma_frequency_eV": 2.65, "rms_fermi_velocity_1e5_m_per_s": 3.25, "resistivity_times_mean_free_path_1e-16_ohm_m2": 24.8, "lowest_plasma_frequency_eV": 1.74, "highest_plasma_frequency_eV": 3.0, "resistivity_times_mean_free_path_along_best_axis_1e-16_ohm_m2": 20.3, "resistivity_times_mean_free_path_along_worst_axis_1e-16_ohm_m2": 44.7}, "structure": {"origin_choice": 2, "cell": {"a": 3.66, "c": 8.854}, "sites": [["Nb", "2c", 0.25, 0.25, 0.2686], ["Ni", "2a", 0.75, 0.25, 0], ["Ge", "2b", 0.75, 0.25, 0.5], ["Ge", "2c", 0.25, 0.25, 0.8304]], "relaxed_in": "r²SCAN", "starting_structure": "a calculated one from the Open Quantum Materials Database"}, "ground_state": {"method": "r²SCAN", "program": "dft", "energy_above_hull_meV_per_atom": 23, "magnetic_order": "antiferromagnetic", "kind_of_order_is_decided_in_this_method": false}, "notes_on_the_results": {"notes": ["The plasma frequency is 3.00 eV in the ab plane and 1.74 along c, with a root mean square of 2.65. On their own k-mesh, these sums have 0.38 states per eV and atom at the Fermi level.", "The resistivity times λ is 20.3 × 10⁻¹⁶ Ω m² in the ab plane and 44.7 along c, with a harmonic mean of 24.8.", "The remaining notes are on the crystal's structure and ground state.", "The magnetic order is undecided, since the lowest states are too close to rank with confidence."]}, "run_times": {"this_property": ["r²SCAN single point with band energies, 8 runs (16 atoms, 392 k-points, spin-polarised): from 26 s (bands at 45 k-points) to 70 s (bands at 320 k-points) on 16 vCPUs (AMD EPYC), summing to 7.2 min.", "BoltzTraP2, band interpolation and Boltzmann transport, 4 runs (16 atoms, 14 bands): from 5 s (108 irreducible k-points) to 7 s (570 irreducible k-points) on 4 vCPUs (AMD EPYC), summing to 24 s.", "Together these used 1.9 vCPU-hours."]}}